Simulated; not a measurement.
{"formula": "Ge2OF2", "space_group": "C2/m", "property": "spin–orbit splittings at the band edges", "method": {"name": "r²SCAN with spin–orbit coupling", "program": "dft", "known_error": "In our tests on 11 semiconductors with no atom heavier than tellurium, r²SCAN's split-off energies were typically 5% under the measured ones (in Carrier and Wei, arXiv:cond-mat/0403409), while its gaps are usually too narrow, and its spin splittings have had only one test against measurement (Sakano et al., arXiv:1205.3005)."}, "notes": ["The bands, and so the gap, were made self-consistent with spin–orbit coupling, with no atom moved.", "The crystal has an inversion, which with time reversal keeps every level twofold, so no band's spins are split.", "Coordinates of k are in the reciprocal axes of the conventional cell.", "The remaining notes are on the crystal's structure and ground state.", "The gap in r²SCAN+rVV10 is typically 20 to 30% too narrow, by our tests."], "values": {"r²SCAN_gap_without_the_coupling_eV": 3.54, "r²SCAN_gap_with_the_coupling_eV": 3.53, "valence_top_at": "near k = (0.21, 0, −0.21)", "conduction_bottom_at": "near k = (0, 0.71, 0.5)", "valence_spin_splitting_meV": 0, "valence_spin_splitting_coefficient_α_eV_Å": 0, "conduction_spin_splitting_meV": 0, "conduction_spin_splitting_coefficient_α_eV_Å": 0}, "structure": {"cell": {"a": 8.697, "b": 7.783, "c": 4.743, "beta": 100.43}, "sites": [["Ge", "4g", 0, 0.1899, 0], ["Ge", "4i", 0.2772, 0, 0.5178], ["O", "4i", 0.1092, 0, 0.2015], ["F", "8j", 0.1729, 0.1713, 0.7011]], "relaxed_in": "r²SCAN+rVV10", "starting_structure": "a calculated one from the Alexandria database"}, "ground_state": {"method": "r²SCAN+rVV10", "program": "dft", "energy_above_hull_meV_per_atom": 71, "magnetic_order": "none"}, "notes_on_the_results": {"notes": ["Without the coupling, neither edge is a threefold level that lies clear of the other bands, so no split-off energy is given."]}, "run_times": {"this_property": ["r²SCAN single point, 2 runs (10 atoms): 8 s (60 k-points) and 15 s (256 k-points) on 4 vCPUs (AMD EPYC).", "r²SCAN single point with band energies, 3 runs (10 atoms, 60 k-points): from 13 s (bands at 65 k-points) to 20 s (bands at 130 k-points) on 4 vCPUs (AMD EPYC), summing to 48 s.", "r²SCAN+SOC single point with band energies (10 atoms, 60 k-points, with a search for the band edges over many further k-points): 13 s on 16 vCPUs (AMD EPYC).", "Together these used 8.2 vCPU-minutes."]}}